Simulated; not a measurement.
{"material": "amorphous Ge₂₆As₁₇Ga₅Se₅₂", "family": "infrared chalcogenide glasses", "design": {"base": "Se", "second": "As", "second_percent": 17, "third": "Ga", "third_percent": 5, "fourth": "Ge", "fourth_percent": 26}, "nominal_atomic_percent": {"As": 17.0, "Ga": 5.0, "Ge": 26.0, "Se": 52.0}, "method": "A learned potential (a NEP) cooled 6 melts of about 100 atoms (starting temperature 1200 K) at 0.7 K/ps, under 0.3 GPa, and another, PET-MAD, annealed them. r²SCAN+rVV10 then relaxed each glass's atoms and volume at 0 K. The melts were cooled under a load, which was chosen to bring six trial glasses near their measured densities. So fast a quench leaves more disorder than a real glass has, and the composition may really crystallise or unmix. VASP then calculated the cells in r²SCAN+rVV10 at one k-point, without spin. A cell counts as relaxed if no force is over 0.15 eV/Å. A learned potential proposes how the ions follow a strain or a field, and directions in which it slides are pinned. That can leave one cell's modulus a fifth too high. The moduli are Voigt's averages, an upper bound. Neighbours are counted within 0.4 Å of the sum of their covalent radii but not across four-membered rings, and their means are over the atoms. The mean bond length averages each kind of bond's median. The formation energy is from the elements' crystals and molecules, whose runs had their own cutoff and k-meshes, with no correction. The electrons' responses are plain r²SCAN's. The spectrum is of independent electrons on a finer mesh, with the empty bands raised by HSE06's shift. Tauc's line is fitted where α is 100,000 to 400,000 per cm. The index is at 1550 nm, from that spectrum alone. The index leaves out the defects' absorption, below the Tauc gap or under 0.25 eV in r²SCAN. A nearly gapless cell's index can be a fifth from the others'.", "check_against_measurements": {"summary": "Against measurements on chalcogenide films and glasses, this method's mean error, and its root-mean-square error in a change, were: density 3% low and 4% (32 cases, and 1 with no value); Young's modulus 14% low and 20% (32 cases); index 7% high and 11% (18 cases); dielectric constant κ 4% high and 24% (8 cases, and 2 with no value); Tauc gap 22% low and 29% (27 cases). Over amorphous materials of all sorts, they were 1% high and 2% for 50 bond lengths, and 1% high and 13% for 53 coordination numbers. Between like materials the Tauc gap did no better than predicting no change. There were too few cases to judge dielectric constant κ. No formation energy or thermal conductivity was compared.", "properties": {"density": {"bar": "met", "least_change_taken_as_resolved": "10%"}, "Young's modulus": {"bar": "missed, with an error in a change of 20%, against a bar of 13% and 44% for predicting no change", "least_change_taken_as_resolved": "22%"}, "refractive index": {"bar": "missed, with an error in a change of 11%, against a bar of 3.5% and 22% for predicting no change", "least_change_taken_as_resolved": "13%"}, "mean bond length": {"bar": "missed, with an error in a change of 2.7% among films, against a bar of 2% and 22% for predicting no change", "least_change_taken_as_resolved": "4%"}, "mean coordination number": {"bar": "missed, with an error in a change of 13% (15% among films), against a bar of 10% and 69% for predicting no change", "least_change_taken_as_resolved": "17%"}}, "failed": {"Tauc gap, between like materials": "an error in a change of 29%, against a bar of 9% and 24% for predicting no change"}}, "remarks": ["Tauc's line is fitted to the cells' mean r²SCAN spectrum of independent electrons, raised by that much, where α is 100,000 to 400,000 cm⁻¹."], "density_g_per_cm3": {"mean": 4.535, "standard_error": 0.028, "cells": 6}, "youngs_modulus_gpa": {"mean": 24.911, "standard_error": 0.962, "cells": 6}, "refractive_index": {"mean": 2.981, "standard_error": 0.025, "cells": 4}, "static_dielectric_constant": {"mean": 13.845, "standard_error": 0.176, "cells": 3}, "tauc_gap_ev": {"mean": 1.278, "standard_error": 0.051, "cells": 4}, "mean_coordination": {"mean": 2.847, "standard_error": 0.007, "cells": 6}, "mean_bond_length_angstrom": {"mean": 2.423, "standard_error": 0.002, "cells": 6}, "formation_energy_ev_per_atom": {"mean": -0.173, "standard_error": 0.003, "cells": 6}, "reuss_lower_bound_on_youngs_modulus_gpa": 22.722, "neighbours": {"As": {"As": {"number": 1.059, "median_distance_angstrom": 2.501}, "Ga": {"number": 0.049, "median_distance_angstrom": 2.531}, "Ge": {"number": 0.892, "median_distance_angstrom": 2.488}, "Se": {"number": 1.0, "median_distance_angstrom": 2.414}}, "Ga": {"As": {"number": 0.167, "median_distance_angstrom": 2.531}, "Se": {"number": 3.833, "median_distance_angstrom": 2.421}}, "Ge": {"As": {"number": 0.583, "median_distance_angstrom": 2.488}, "Ge": {"number": 0.192, "median_distance_angstrom": 2.509}, "Se": {"number": 3.026, "median_distance_angstrom": 2.4}}, "Se": {"As": {"number": 0.327, "median_distance_angstrom": 2.414}, "Ga": {"number": 0.369, "median_distance_angstrom": 2.421}, "Ge": {"number": 1.513, "median_distance_angstrom": 2.4}}}, "spectrum": {"note": "Near and below the gap it includes the defect states that so fast a quench leaves.", "photon_energy_ev": [0.3, 0.8, 1.3, 1.8, 2.3, 2.8, 3.3, 3.8, 4.3], "epsilon_2": [0.0, 0.244, 1.343, 2.178, 4.404, 6.277, 7.785, 8.509, 9.449]}, "notes_on_the_results": {"remarks": ["Cell 2 gave no response to a field. Its ε∞ was very uneven or far too large, as a level in the gap can make it, and is left out.", "HSE06's highest filled and lowest empty levels at Γ, which may be a defect's, lie 0.82, 1.13, 0.72, 1.40 eV apart in the cells. It puts the six levels on each side of the gap 0.44 eV further apart, on average, than r²SCAN does.", "The cells' own indices are 2.963, 2.973, 3.050, 2.936, and those cells' mean density is 4.564 g/cm³."]}, "run_times": ["melt and quench on a learned NEP in LAMMPS, and an anneal on PET-MAD-S 1.6, 6 runs (100 atoms): 889 to 1,438 s each on 4 vCPUs (AMD EPYC).", "r²SCAN+rVV10 relaxation in VASP, 6 runs (100 atoms): 812 to 1,642 s each on 16 vCPUs (AMD EPYC).", "r²SCAN response to a field in VASP, 4 runs (100 atoms): 1,868 to 2,967 s each on 16 vCPUs (AMD EPYC).", "r²SCAN+rVV10 force constants in VASP, 4 runs (100 atoms): 605 to 856 s each on 16 vCPUs (AMD EPYC, Intel Xeon).", "r²SCAN+rVV10 elastic constants in VASP, 6 runs (100 atoms): 756 to 1,399 s each on 16 vCPUs (AMD EPYC, Intel Xeon).", "HSE06 levels in VASP, 4 runs (100 atoms): 131 to 271 s each on 16 vCPUs (AMD EPYC, Intel Xeon).", "r²SCAN optical spectrum in VASP, 4 runs (100 atoms): 372 to 784 s each on 16 vCPUs (AMD EPYC, Intel Xeon)."]}